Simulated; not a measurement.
{"series": "Core levels after adsorption of NH3 on α-cristobalite SiO₂(101)", "what_changes": "how the surface is ended", "about": "These values are gathered from the members' own records, and the series may have further members that aren't given here. A pair of members is compared in the methods that have both. The methods disagree on it if two put it in opposite orders, each by more than any stated margin, and it's otherwise too close to tell if one is within that margin. Signs are counted likewise. A percentage is null where the mean size is within the margin. Agreement between methods doesn't show that they're right.", "quantities": [{"quantity": "N 1s binding energy from the clean face's vacuum level, in eV", "methods_and_checks": ["Plane-wave PAW DFT in VASP 6.6.1, as the difference of total energies with and without a core hole, corrected on a surface for the hole's periodic images. Each functional takes the same structure, which r²SCAN+rVV10 in our DFT code relaxed, mostly from a learned potential's proposal. Each element's binding energies are tied to one measured line, so the functionals' agreement on their size shows little, and it's their changes between members that test them. The runs have a frozen core, and on our test molecules r²SCAN's 2p shifts of Al, Si, P and S were on average 6 to 7% larger than all-electron PySCF's, by up to 0.6 eV, and some metals' were off by as large a share or more. A small shift whose initial- and final-state parts nearly cancel can be off by a larger one. A member with unlike atoms of an element gives the sort that its note names. Unless the quantity names an element, that atom can be of another element from one member to the next, as the one that binds comes first. Outside metals each face has its own zero, its vacuum level, so a change of binding energy between faces includes that of their potentials, and spectra wouldn't show it as it stands. Members can differ in their site and coverage, and their own records have the known errors."], "members": [{"member": "α-cristobalite SiO₂(101) with 4.9 single silanols per nm²", "note": "1s of N in NH3 (which has no bond to the surface), bonded to 3 H; its sort is unchecked against measurements", "r²SCAN": 405.84, "HSE06": 405.85, "PBEsol": 405.8}, {"member": "α-cristobalite SiO₂(101) with 2.4 OSiMe₃ and 2.4 OH per nm²", "note": "1s of N in NH3 (which has no bond to the surface), bonded to 3 H; its sort is unchecked against measurements", "r²SCAN": 404.46, "HSE06": 404.47, "PBEsol": 404.39}], "agreement": {"margin": 0.1, "all methods": {"on_each_member's_sign": {"agree": 2, "disagree": 0}, "on_each_pair's_order": {"agree": 1, "disagree": 0}}, "HSE06 against r²SCAN": {"on_each_member's_sign": {"agree": 2, "disagree": 0}, "on_each_pair's_order": {"agree": 1, "disagree": 0}, "mean_difference": 0.01, "mean_absolute_difference_as_percent_of_the_mean_size": 0.0, "mean_absolute_difference_in_changes_between_members_as_percent_of_their_mean_size": 0.0}, "PBEsol against r²SCAN": {"on_each_member's_sign": {"agree": 2, "disagree": 0}, "on_each_pair's_order": {"agree": 1, "disagree": 0}, "mean_difference": -0.055, "mean_absolute_difference_as_percent_of_the_mean_size": 0.0, "mean_absolute_difference_in_changes_between_members_as_percent_of_their_mean_size": 2.2}}}, {"quantity": "shift from free NH3's N bonded to 3 H, in eV", "methods_and_checks": ["Plane-wave PAW DFT in VASP 6.6.1, as the difference of total energies with and without a core hole, corrected on a surface for the hole's periodic images. Each functional takes the same structure, which r²SCAN+rVV10 in our DFT code relaxed, mostly from a learned potential's proposal. Each element's binding energies are tied to one measured line, so the functionals' agreement on their size shows little, and it's their changes between members that test them. The runs have a frozen core, and on our test molecules r²SCAN's 2p shifts of Al, Si, P and S were on average 6 to 7% larger than all-electron PySCF's, by up to 0.6 eV, and some metals' were off by as large a share or more. A small shift whose initial- and final-state parts nearly cancel can be off by a larger one. A member with unlike atoms of an element gives the sort that its note names. Unless the quantity names an element, that atom can be of another element from one member to the next, as the one that binds comes first. Outside metals each face has its own zero, its vacuum level, so a change of binding energy between faces includes that of their potentials, and spectra wouldn't show it as it stands. Members can differ in their site and coverage, and their own records have the known errors."], "members": [{"member": "α-cristobalite SiO₂(101) with 4.9 single silanols per nm²", "note": "1s of N in NH3 (which has no bond to the surface), bonded to 3 H; counted from free NH3's N bonded to 3 H; its sort is unchecked against measurements", "r²SCAN": 0.32, "HSE06": 0.33, "PBEsol": 0.28}, {"member": "α-cristobalite SiO₂(101) with 2.4 OSiMe₃ and 2.4 OH per nm²", "note": "1s of N in NH3 (which has no bond to the surface), bonded to 3 H; counted from free NH3's N bonded to 3 H; its sort is unchecked against measurements", "r²SCAN": -1.06, "HSE06": -1.05, "PBEsol": -1.13}], "agreement": {"margin": 0.1, "all methods": {"on_each_member's_sign": {"agree": 2, "disagree": 0}, "on_each_pair's_order": {"agree": 1, "disagree": 0}}, "HSE06 against r²SCAN": {"on_each_member's_sign": {"agree": 2, "disagree": 0}, "on_each_pair's_order": {"agree": 1, "disagree": 0}, "mean_difference": 0.01, "mean_absolute_difference_as_percent_of_the_mean_size": 1.4, "mean_absolute_difference_in_changes_between_members_as_percent_of_their_mean_size": 0.0}, "PBEsol against r²SCAN": {"on_each_member's_sign": {"agree": 2, "disagree": 0}, "on_each_pair's_order": {"agree": 1, "disagree": 0}, "mean_difference": -0.055, "mean_absolute_difference_as_percent_of_the_mean_size": 8.0, "mean_absolute_difference_in_changes_between_members_as_percent_of_their_mean_size": 2.2}}}]}